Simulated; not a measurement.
{"fragment": "SiH3SiH2SiH2", "formula": "Si3H7", "covered_by": "Me-amd*, 5 in the cell, or 3.2 a nm²", "abbreviations": {"Me-amd": "N,N'-dimethylacetamidinate, C4H9N2"}, "face": "CoSi(100)", "about": "Part of a network of reactions for the thermal atomic layer deposition of CoSi on itself. The slab was cut from the crystal at rev-vdW-DF2's lattice (a = 4.419 Å), and is 7.5 Å thick, with its lowest 50% of atoms held and Co and Si outermost. In rev-vdW-DF2 it had the lowest surface energy, by only 1 to 3%, of 29 endings of 6 low-index faces that aren't polar, each in its smallest cell, at chemical potentials midway between those of the film's equilibria with its two neighbouring solids. In rev-vdW-DF2's tests of this slab with Cl, CO and an adatom, a finer k-mesh than the energies' moved an energy of adsorption by up to 0.008 eV (0.5%), a wider cell (where the site was the same) by 0.005 eV (0.3%), and more held layers by 0.01 eV (0.7%), where the percentages are of those energies' mean size. The clean slab has no moment in rev-vdW-DF2, but r²SCAN+rVV10 has a magnetic state that is 20 meV an atom lower, which isn't used.", "method": "Plane-wave PAW DFT in our DFT code. rev-vdW-DF2 made the structures and vibrations, from starts that learned potentials proposed, and r²SCAN+rVV10, optB88-vdW and RPBE are single points on those structures. optB88-vdW is close kin to rev-vdW-DF2, so their agreement shows little. RPBE has no dispersion, so it binds large fragments too weakly, to the slab and to each other. A star marks what is adsorbed. Energies are electronic, with no zero-point energy unless they say so. PET-MAD ran with D3 dispersion. The slab is Co64Si64, with its lowest 64 atoms held, in a cell of 1.56 nm² by 27.5 Å, with a dipole correction. Its k-mesh is 2×2 shifted for structures and 2×2 shifted for energies, which are extrapolated from a Gaussian smearing of 0.2 eV. Each energy had a search for lower electronic states. rev-vdW-DF2's also tested for a magnet, and the other methods have spin only where it found one. In a bond or a structure the slab's atoms are marked (s) and the layer's (l), and z is from the slab's highest atom under the layer alone. Atoms count as bonded within 1.22 times the sum of their covalent radii plus 0.1 Å, and hollows of different stacking aren't told apart. Wavenumbers are with the slab held still, so by the reduced mass the stretch of a bond to one of its atoms is too low, by up to about half where that atom is much the lighter. The layer is held still too, so the stretch of a heavy atom's bond to one of its light atoms can be several times too low. The layer's copies are spectators, and whatever the equation names is added to them. Every structure has that same count, which stay whole on the slab but are arranged anew, and its energy is taken against the layer alone, as its own search arranged it, which needn't be the lowest way. What is added can squeeze the spectators into the rest of a small cell, which can cost more than on a wide face at this coverage. Only a metal atom that is added, bare or in a complex, may bond to spectators, and not if one of its ligands is their like. Any other bond to one counts as another species, and so as another step. Whether such a layer would form, or last at a process's temperature, isn't tested here.", "the_layer_alone_in_rev-vdW-DF2": {"copies_by_their_bonds": {"N to 1 Co; N to 1 Si": 5}}, "known_errors": ["Against 9 binding energies of H, O and small molecules on Ru, Rh and Ir, derived from measurements, the mean absolute error was 0.33 eV (29% of the mean size) in rev-vdW-DF2, 0.49 (43%) in r²SCAN+rVV10, 0.33 (29%) in optB88-vdW and 0.29 (25%) in RPBE. In rev-vdW-DF2, all of them were too strong. RPBE's error is mostly that of NH₃ and two alkanes, which it binds too weakly or not at all. In rev-vdW-DF2, 7 differences between them of over 0.2 eV (0.61 on average) were 25% off, and 100% had the right sign. So rev-vdW-DF2 missed our pass mark (0.2 eV and 25%, with differences under 50% off and 85% right in sign). Trends between faces are barely tested. No measured case had a halogen, a precursor or a large ligand, or was on Mo or a compound.", "That check is of clean faces. Among spectators only two values were checked, water's binding among O on Ru and CO's barrier to burning among O on Rh (with 0.44 of a layer, against the measured 0.5), and the mean absolute error was 0.18 eV (20% of the mean size) in rev-vdW-DF2, 0.33 (37%) in r²SCAN+rVV10, 0.18 (21%) in optB88-vdW and 0.27 (30%) in RPBE. These are too few for a pass.", "A lower arrangement may exist. A fragment that is no step's reactant has seldom had such a start.", "Of 161 random states and tops on covered faces, a search twice as long from another seed found one lower by over 0.1 eV for 29 (18%), by 1.12 eV at most, and only a higher one for 25. It found one for 1 of the 2 that had none.", "In 14 random cases with no spin in the narrower cells, VASP's r²SCAN+rVV10 gave the saddles' heights over their two ends within 0.008 eV of this program's on average (1.0% of their mean size), and 0.04 eV at worst."], "search": "The learned potential PET-MAD relaxed 72 starts, and then 32 changes to the lowest. Some were set aside, as it bonded to a spectator (10 starts); it broke up (6 starts); a spectator rose out of contact with the slab (5 starts); two spectators came within bonding distance (1 start). Another learned potential relaxed the lowest again. DFT relaxed 5 of the proposed structures. The given state is from one that was taken from the path of a step.", "reaction": "3 SiH4(g) → SiH3SiH2SiH2* + 2.5 H2(g)", "its_energy_eV": {"covered": {"rev-vdW-DF2": -0.68, "r²SCAN+rVV10": -0.81, "optB88-vdW": -0.67, "RPBE": 1.15, "range": "1.96 eV, 237% of their mean size (0.14 eV without RPBE)", "signs": "differ, but only by RPBE's"}, "clean": {"rev-vdW-DF2": -3.41, "r²SCAN+rVV10": -3.95, "optB88-vdW": -2.95, "RPBE": -2.03}}, "rise_from_the_clean_face_eV": {"rev-vdW-DF2": 2.73, "r²SCAN+rVV10": 3.14, "optB88-vdW": 2.28, "RPBE": 3.18, "range": "0.90 eV, 32% of their mean size (0.86 eV without RPBE)", "signs": "agree"}, "in_rev-vdW-DF2": {"bonded": "Si to 1 Co and 1 Si; H to 1 Co", "bonded_on_the_clean_face": "Si to 2 Co and 2 Si; H to 1 Co (×3); Si to 1 Co and 1 Si (×2)", "bonds_to_the_slab_Å": {"Si1–Si(s)": [2.3], "Si1–Co(s)": [2.38], "H3–Co(s)": [1.61]}, "own_bonds_Å": {"Si1–H2": 1.49, "Si1–H3": 1.67, "Si1–Si4": 2.38, "Si4–H5": 1.51, "Si4–H6": 1.51, "Si4–Si7": 2.37, "Si7–H8": 1.5, "Si7–H9": 1.5, "Si7–H10": 1.5}, "bader_charge_e": -0.33, "bader_charges_e": {"Si1": 1.03, "Si4": 1.19, "Si7": 1.85}, "work_function_eV": {"the_layer_alone": 2.56, "with_it": 2.98}, "wavenumbers_cm-1": "43 80 90 110 159 187 211 272 385 392 443 481 498 499 629 671 681 736 851 904 917 927 1119 1555 2056 2063 2110 2123 2131 2191", "to_the_nearest_spectators_Å": ["Si4–H(l) 2.44", "H2–N(l) 2.46", "H8–H(l) 2.63"], "structure_Å": "Si1 0.00 0.00 1.80; H2 -1.31 -0.67 2.00; H3 -0.20 1.63 1.50; Si4 0.64 0.02 4.09; H5 0.85 1.38 4.71; H6 -0.51 -0.57 4.85; Si7 2.53 -1.28 4.67; H8 3.31 -1.69 3.46; H9 3.46 -0.54 5.58; H10 2.12 -2.54 5.38; Si(s) 1.06 -0.73 -0.11; Co(s) -0.06 1.44 -0.09; H(l) 2.25 1.28 2.76; N(l) -3.41 -1.95 1.89; H(l) 4.80 -3.78 2.88"}, "notes": ["Some of the clean face's values are from a cell of another width."], "doubts": ["Some of these results are doubtful; see the notes after them."], "notes_on_the_results": {"doubts": ["In rev-vdW-DF2 1 of 3 starts of SiH3SiH2SiH2* on the clean face didn't stay as they were. The lowest of those became SiH3SiHSiH2* + H*, 0.14 eV above the given state, which may be short-lived."]}, "run_times": ["a search for a fragment's layers with the learned potential PET-MAD (248 atoms): 10,028 s on 16 vCPUs (AMD EPYC).", "anneals by molecular dynamics, and relaxations with a learned potential, and not DFT (203 atoms): 44 s on one shared H100.", "relaxations with a learned potential, and not DFT, 2 runs (203 to 213 atoms): 1 to 2 s each on one shared H100.", "rev-vdW-DF2 relaxation of a slab in our DFT code, 9 runs (203 to 213 atoms): 292 to 904 s each on 16 vCPUs (AMD EPYC, Intel Xeon).", "rev-vdW-DF2 single point on a slab in our DFT code, with a search for lower electronic states, 3 runs (203 to 213 atoms): 127 to 2,764 s each on 16 vCPUs (AMD EPYC, Intel Xeon).", "a search for a fragment's poses with the learned potential PET-MAD (138 atoms): 990 s on 16 vCPUs (AMD EPYC).", "a search for a fragment's poses among spectators with the learned potential PET-MAD (213 atoms): 2,137 s on 16 vCPUs (Intel Xeon).", "r²SCAN+rVV10 single point on a slab in our DFT code, with a search for lower electronic states, 2 runs (203 to 213 atoms): 444 to 666 s each on 16 vCPUs (Intel Xeon).", "optB88-vdW single point on a slab in our DFT code, with a search for lower electronic states, 2 runs (203 to 213 atoms): 103 to 118 s each on 16 vCPUs (AMD EPYC, Intel Xeon).", "RPBE single point on a slab in our DFT code, with a search for lower electronic states, 2 runs (203 to 213 atoms): 63 to 82 s each on 16 vCPUs (AMD EPYC, Intel Xeon).", "rev-vdW-DF2 force constants of an adsorbate by finite differences in our DFT code, 2 runs (213 atoms): 1,216 to 2,955 s each on 16 vCPUs (AMD EPYC, Intel Xeon)."]}